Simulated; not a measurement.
{"formula": "Nb5Pd4P4", "space_group": "I4/m", "property": "orbital make-up of the electronic states", "method": {"name": "r²SCAN, with Löwdin's projections of the states", "program": "our DFT code", "known_error": "In our tests on 61 crystals, our DFT code and VASP agreed within 0.05 eV on a centre and 1 point on a share nine times in ten, but another choice of orbitals often changes a share by 10 to 60% of itself, and typically moves a centre by 0.1 eV, or by 0.3 for an early metal's d and 0.7 for a metal's p."}, "notes": ["Our DFT code projects the states on free atoms' orbitals, made orthogonal by Löwdin's method, and our own script averages over energy, so counts and shares are approximate.", "A shell's centre is the mean energy of the middle 80% of its filled states, over all its element's atoms, and its marks are the means around their 10% and 90% points. Its count includes its share of the bonds, so a formally empty shell has one too.", "Energies are from the Fermi level, and states are counted down to −12 eV, or −17 for Nb 4d and P 3p. A shell may have gaps between its marks, so its centre is a mean and needn't be a level. Weight in a distant band can pull a mark far out, and the centre too.", "Densities of states are of both spins, and are converged to about 5%, except beside narrow peaks and in dips. Those at the Fermi level are averaged over about 0.1 eV, so beside a steep edge they take in its tail.", "The rest of the states lies in shells that aren't named, such as most elements' outer s, or in no orbital, as between the atoms. Most metals' empty p shells aren't projected on, so their neighbours' counts and shares take in part of that weight."], "values": {"filled_shells": {"Nb 4d": {"electrons_per_atom": 4.3, "centre_eV": -2.92, "lower_mark_eV": -7.2, "upper_mark_eV": -0.6}, "Pd 4d": {"electrons_per_atom": 9.1, "centre_eV": -3.91, "lower_mark_eV": -6.2, "upper_mark_eV": -1.6}, "P 3p": {"electrons_per_atom": 3.6, "centre_eV": -5.24, "lower_mark_eV": -7.1, "upper_mark_eV": -1.8}}, "states_at_the_fermi_level_per_eV_per_atom": 0.41, "mean_states_per_eV_per_atom_in_ranges_from_the_fermi_level": {"−1.5 to 0 eV": 0.54, "−0.3 to 0 eV": 0.44, "0 to 0.3 eV": 0.39, "0 to 1.5 eV": 0.55}, "shares_at_the_fermi_level_percent": {"Nb 4d": 66, "Pd 4d": 19, "P 3p": 8, "the rest": 8}, "states_at_the_fermi_level_per_eV_per_atom_of_its_element": {"Nb 4d": 0.7, "Pd 4d": 0.25, "P 3p": 0.1}}, "structure": {"cell": {"a": 10.383, "c": 3.623}, "sites": [["Nb", "2a", 0, 0, 0], ["Nb", "8h", 0.3125, 0.3778, 0], ["Pd", "8h", 0.1155, 0.5955, 0], ["P", "8h", 0.0594, 0.2437, 0]], "relaxed_in": "r²SCAN", "starting_structure": "a measured one from the Crystallography Open Database"}, "ground_state": {"method": "r²SCAN", "program": "our DFT code", "energy_above_hull_meV_per_atom": 18, "magnetic_order": "none"}, "notes_on_the_results": {"notes": ["Within 1.5 eV of the Fermi level the density of states, per eV and atom and averaged over about 0.1 eV, is highest (0.77) at +1.45 eV. Within 1.5 eV of the Fermi level it is lowest (0.35) at +0.35 eV."]}, "run_times": {"this_property": ["Our DFT code, r²SCAN single point with density of states (13 atoms, 10×10×10 k-mesh, 19×19×19 k-mesh for the density of states): 90 s on 16 vCPUs (AMD EPYC)."]}}